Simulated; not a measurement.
{"formula": "FrLi5(BO3)2", "space_group": "C2/c", "property": "spin–orbit splittings at the band edges", "method": {"name": "r²SCAN with spin–orbit coupling", "program": "dft", "known_error": "In our tests on 11 semiconductors with no atom heavier than tellurium, r²SCAN's split-off energies were typically 5% under the measured ones (in Carrier and Wei, arXiv:cond-mat/0403409), while its gaps are usually too narrow, and its spin splittings have had only one test against measurement (Sakano et al., arXiv:1205.3005)."}, "notes": ["The bands, and so the gap, were made self-consistent with spin–orbit coupling, with no atom moved.", "The crystal has an inversion, which with time reversal keeps every level twofold, so no band's spins are split.", "The remaining notes are on the crystal's structure and ground state.", "Nearly all the compounds of Fr from which the hull is built are copies of like elements' compounds, so a missing competing phase is likelier than usual.", "The gap in r²SCAN is typically 20 to 30% too narrow, by our tests."], "structure": {"cell": {"a": 11.862, "b": 9.326, "c": 8.246, "beta": 133.43}, "sites": [["Fr", "4e", 0, 0.3038, 0.25], ["Li", "4a", 0, 0, 0], ["Li", "8f", 0.1015, 0.3666, 0.7319], ["Li", "8f", 0.1125, 0.1808, 0.9576], ["B", "8f", 0.2404, 0.0719, 0.8124], ["O", "8f", 0.108, 0.1525, 0.7174], ["O", "8f", 0.1179, 0.3864, 0.9893], ["O", "8f", 0.2207, 0.0492, 0.1984]], "relaxed_in": "r²SCAN", "starting_structure": "a guess, made by putting other elements into another crystal's structure, with its cell estimated from like compounds, by learned potentials and a fit to DFT's volumes"}, "values": {"r²SCAN_gap_without_the_coupling_eV": 3.86, "r²SCAN_gap_with_the_coupling_eV": 3.86, "valence_top_at": "Γ", "conduction_bottom_at": "Γ", "valence_spin_splitting_meV": 0, "valence_spin_splitting_coefficient_α_eV_Å": 0, "conduction_spin_splitting_meV": 0, "conduction_spin_splitting_coefficient_α_eV_Å": 0}, "ground_state": {"method": "r²SCAN", "program": "dft", "energy_above_hull_meV_per_atom": 0, "magnetic_order": "none"}, "notes_on_the_results": {"notes": ["Without the coupling, neither edge is a threefold level that lies clear of the other bands, so no split-off energy is given."]}, "run_times": {"this_property": ["r²SCAN+SOC single point with band energies (28 atoms, 3×3×3 k-mesh, with a search for the band edges over many further k-points): 6.0 min on 16 vCPUs (AMD EPYC)."]}}